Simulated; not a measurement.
{"formula": "V3MoFe2", "space_group": "Cmmm", "property": "electric field gradients and quadrupole couplings", "method": {"name": "r²SCAN", "program": "dft", "known_error": "In our tests on 74 crystals, none a known magnet or with a U, 83 quadrupole couplings lay typically 10% from the measured ones, but small ones can be far off, and in four salts with nearly degenerate d orbitals Fe's Mössbauer splittings were mostly 1.6 to 3 times too large."}, "notes": ["The gradients are for atoms at rest. Vzz is the tensor's principal value of largest size. A coupling is the size of eQVzz/h, for the isotope's tabulated quadrupole moment Q (Stone, IAEA, INDC(NDS)-0833, 2021). A site's number counts its element's sites in the structure's order.", "At Mo, Fe1, Fe2 and Fe3, a coarser mesh of k-points may change the gradient by up to a quarter, or by 0.04 × 10²¹ V/m² where it is small.", "The gradients are those of the magnetic state, whose order, uneven filling of the orbitals or slight distortion can give a site a gradient or an asymmetry that the structure's symmetry forbids. Where it makes a site's atoms differ, the largest is given. An NQR line leaves out the hyperfine field of that order, which would split it.", "The remaining notes are on the crystal's structure and ground state.", "r²SCAN puts the magnetic metals Cr, Fe and Co too low in energy beside many of their compounds, so one that has been made can seem unstable, most of all where that element is among its competing phases.", "r²SCAN can give a metal moments that are too large, or that the real one lacks, and can choose the wrong order."], "caution": "Some of these results are doubtful; see the notes after them.", "structure": {"cell": {"a": 4.231, "b": 12.687, "c": 5.922}, "sites": [["V", "4k", 0, 0, 0.2552], ["V", "8n", 0, 0.3345, 0.2543], ["Mo", "4i", 0, 0.1635, 0], ["Fe", "2b", 0.5, 0, 0], ["Fe", "2c", 0.5, 0, 0.5], ["Fe", "4j", 0, 0.1665, 0.5]], "relaxed_in": "r²SCAN", "starting_structure": "a calculated one from the Alexandria database"}, "values": {"sites": {"V1": {"Vzz_1e21_V_per_m2": -0.57, "asymmetry": 0.16, "Vzz_axis": "along b", "isotope": "51V", "quadrupole_coupling_size_MHz": 0.713, "highest_NQR_line_MHz": 0.152}, "V2": {"Vzz_1e21_V_per_m2": 0.51, "asymmetry": 0.86, "Vzz_axis": "at 77° to its shortest bond (to Fe)", "isotope": "51V", "quadrupole_coupling_size_MHz": 0.64, "highest_NQR_line_MHz": 0.126}, "Mo": {"Vzz_1e21_V_per_m2": 2.26, "asymmetry": 0.1, "isotope": "95Mo", "quadrupole_coupling_size_MHz": 1.2, "highest_NQR_line_MHz": 0.359}, "Fe1": {"Vzz_1e21_V_per_m2": 2.11, "asymmetry": 0.2}, "Fe2": {"Vzz_1e21_V_per_m2": 0.6, "asymmetry": 0.23}, "Fe3": {"Vzz_1e21_V_per_m2": -2.15, "asymmetry": 0.07}}}, "ground_state": {"method": "r²SCAN", "program": "dft", "energy_above_hull_meV_per_atom": 46, "magnetic_order": "ferrimagnetic"}, "notes_on_the_results": {"notes": ["At V1, a coarser mesh of k-points changes the gradient by 8%.", "At V2, a coarser mesh of k-points changes the gradient by 14%.", "By Löwdin's projections, V1's d orbitals hold 3.94 electrons, and dxy + dx²−y² − (dxz + dyz)/2 − dz² is −0.06, with z along the axis of Vzz; V2's d orbitals hold 3.93 electrons, and dxy + dx²−y² − (dxz + dyz)/2 − dz² is +0.02, with z along the axis of Vzz. These counts move charge from anions to cations, so they compare only between sites with like neighbours, and to about 0.03 electron. A positive imbalance makes Vzz more positive, but uneven p orbitals, which aren't counted, often outweigh it.", "Where the asymmetry is near 1, Vzz's sign and axis say little."]}, "run_times": {"this_property": ["r²SCAN single point with electric field gradients, 2 runs (12 atoms, spin-polarised): 49 s (540 k-points) and 84 s (1,200 k-points) on 16 vCPUs (AMD EPYC).", "r²SCAN single point (12 atoms, 540 k-points, spin-polarised): 52 s on 16 vCPUs (AMD EPYC).", "Together these used 49 vCPU-minutes."]}}